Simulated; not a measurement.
{"formula": "LaY5Mg6", "space_group": "Cmmm", "property": "plasma frequency and Fermi velocity", "method": {"name": "r²SCAN", "program": "The DFT code and BoltzTraP2 26.3.1", "known_error": "In our tests on 28 metals, its plasma frequencies missed the measured ones by 13% in the median and were mostly too high, most of all in the magnets Fe and FeSn, at 1.7 and 2.6 times the measured."}, "notes": ["BoltzTraP2 interpolated the bands from 1881 irreducible k-points. The sums over the Fermi surface are at 300 K, without spin–orbit coupling. The plasma frequency is Drude's, unscreened. All electrons are taken to have one mean free path λ, which isn't calculated. Correlations that make electrons heavier are left out.", "These are the figures of the magnetic order that is given, and can change much with that order."], "caution": "The crystal's structure or ground state is in some doubt; see the notes after the results.", "structure": {"cell": {"a": 5.427, "b": 16.284, "c": 7.693}, "sites": [["La", "2a", 0, 0, 0], ["Y", "2d", 0, 0, 0.5], ["Y", "4i", 0, 0.3318, 0], ["Y", "4j", 0, 0.3364, 0.5], ["Mg", "4l", 0, 0.5, 0.255], ["Mg", "8n", 0, 0.1694, 0.2559]], "relaxed_in": "r²SCAN", "starting_structure": "a calculated one from the Alexandria database"}, "values": {"plasma_frequency_eV": 2.72, "rms_fermi_velocity_1e5_m_per_s": 2.69, "resistivity_times_mean_free_path_1e-16_ohm_m2": 19.3, "lowest_plasma_frequency_eV": 2.43, "highest_plasma_frequency_eV": 2.94, "resistivity_times_mean_free_path_along_best_axis_1e-16_ohm_m2": 17.1, "resistivity_times_mean_free_path_along_worst_axis_1e-16_ohm_m2": 24.1, "spin_polarisation_of_current_percent": 1}, "ground_state": {"method": "r²SCAN", "program": "dft", "energy_above_hull_meV_per_atom": 6, "magnetic_order": "ferrimagnetic", "kind_of_order_is_decided_in_this_method": false}, "notes_on_the_results": {"notes": ["The plasma frequency is 2.94 eV along a, 2.77 along b and 2.43 along c, with a root mean square of 2.72.", "The resistivity times λ is 17.1 × 10⁻¹⁶ Ω m² along a, 18.0 along b and 24.1 along c, with a harmonic mean of 19.3.", "The mean plasma frequency is 1.93 eV for the majority spin and 1.92 eV for the minority spin, which add in squares. In these sums the two spins have 0.55 and 0.56 states per eV and atom, with root-mean-square velocities of 2.71 and 2.67 × 10⁵ m/s. With one relaxation time, the current's spin polarisation is 1%, in favour of the majority spin.", "The remaining notes are on the crystal's structure and ground state.", "The magnetic order is undecided, since the lowest states are too close to rank with confidence. DFT often gives a metal weak moments that the real one lacks, so this one's may not be real."]}, "run_times": {"this_property": ["r²SCAN single point with band energies, 10 runs (12 atoms, 270 k-points, spin-polarised): from 33 s (bands at 50 k-points) to 96 s (bands at 726 k-points) on 16 vCPUs (AMD EPYC), summing to 9.6 min.", "BoltzTraP2, band interpolation and Boltzmann transport, 5 runs (12 atoms, 18 bands): from 3 s (50 irreducible k-points) to 20 s (1,881 irreducible k-points) on 4 vCPUs (Intel Xeon), summing to 37 s.", "Together these used 2.6 vCPU-hours."]}}